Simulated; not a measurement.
{"film": "amorphous Ga–Zn oxide (Ga:Zn = 1:5)", "defect": "one H in an oxygen vacancy", "series": "Single H atoms in oxygen vacancies in amorphous Ga–Zn oxide (Ga:Zn = 1:5), from site to site", "method": "Plane-wave PAW DFT in our DFT code, at the one k-point (¼, ¼, ¼) and at the film's own fixed lattice. r²SCAN found the structures, with the middle of a smooth cutoff at 330 eV in the searches and then at 540 eV. HSE06, DD-PBE0 and HISS are single points at those structures, at 510 eV. DD-PBE0 has 1/ε∞ = 0.288 of exact exchange, by the film's calculated ε∞, and HISS is a double range-separated hybrid. An even number of electrons was relaxed without spin, and then tested for a lower magnetic state in r²SCAN, but in the hybrids only at saddles with a narrow gap. \"HSE06, relaxed\" is no single point, but has each structure converged again in HSE06. At each charge DFT relaxed starting structures about the site, and for a full shell that stayed there a learned potential proposed more. The lowest form at the site was taken, which needn't be the lowest in the cell. Where hops were searched, it then settled, step by step, into any lower minimum that it reaches with its electrons kept, either over less than 0.2 eV or, if that minimum is no hop away, by a way no higher than its lowest hop. Values are for the settled form unless they say otherwise. Only forms with the H on metal were searched, and a hydroxyl beside trapped electrons may lie lower. Further electrons count as the defect's if a metal within 4.2 Å of the H has a good share of them, so their trap may be a new bond beside it. Some starts at −1 moved metals or an O by 1 to 3 Å to make room for one, and how fast such a form arises is unknown. The learned potential followed up only the first round of those starts, and only where that gave a new or lower form. A formation energy has the Fermi level at the conduction edge, counts O from ½O₂ and H from ½H₂ at rest, and has Kumagai and Oba's correction for a charge's images. A level (q/q′) is the Fermi level at which those charges tie. Levels are counted from the same method's conduction edge in the perfect cell, with its atoms at rest, so a negative one is in the gap and a positive one in the band. That edge is at Γ, from a 2×2×2 mesh. Electrons that spread over more than a quarter of the atoms are the band's, and give no value. Atoms' shares and charges, lengths and harmonic wavenumbers are r²SCAN's. A free energy adds the ideal gas and three modes for each atom that comes or goes, and no other change in the film's vibrations or edges. To see whether the glass itself had relaxed, each full shell's form was undone, with any missing O put back in the best of up to 25 holes. A form one hop away wasn't, and may include such a gain. It's the end of one of the lowest few hops, and others may end lower. In, Ga and Zn count as bonded to O within 2.65, 2.35 and 2.5 Å, and to H within 2.45, 2.2 and 2.25. A bond to O is broken or made if it passes that by 0.15 Å on both sides. Coordinates are in Å from the O, the vacant site, the H or the middle of two H.", "film's_making": "The film is modelled by 7 cubic, periodic and stoichiometric cells of 150 atoms, with no surface and no hydrogen of their own. A learned potential cooled each from a melt, at 30 K/ps from 1,900 to 700 K, at no pressure. Most compositions were cooled more slowly, but those like this one then tend to crystallise. 1 more of this film's cells was dropped for beginning to crystallise. r²SCAN relaxed the cells to zero pressure, though a cube keeps a shear stress of about 1 GPa, and aged them: it put a vacancy (neutral, and +2) or a proton at each O, or a hydride beside each metal atom, relaxed, undid that and relaxed again, and kept any form that was over 0.04 eV lower with no O–O or metal–metal bond. A wider search can still find lower ones. A sputtered or ALD film isn't made so, and its structure may differ.", "known_errors": "At 34 sites r²SCAN's search was repeated with twice the effort and another seed. Of their 60 forms, 49 kept their energy within 0.05 eV. Seven came out lower, by up to 0.4 eV (about 30% of r²SCAN's gap), and four higher, by up to 0.75. Forms in five compositions were relaxed again in cells eight times as large, in r²SCAN at the lower cutoff and with no new search. Some bare vacancies then gave their electrons to the band, and fell by 0.4 to 1.5 eV (30% of r²SCAN's gap or more), so the small cell can hold forms that a film wouldn't. They were all three neutral ones whose filled level lay within 0.3 eV of the conduction edge, three of 13 from there to 0.7, and seven of nine at +1 within 0.6, but none of 13 deeper forms. With electrons kept at the defect, 39 levels moved by 0.05 eV (root mean square; 4% of that gap), and 81 formation energies by 0.06, but 20 others, in which more than five atoms move over 0.5 Å, by 0.18 (15%). At the same structures, 16 r²SCAN levels differed in VASP by 0.04 eV, and 40 formation energies by 0.07 (root mean squares; 3 and 5% of the gap). From each method's conduction edge, 29 levels lay on average 0.57 eV higher in r²SCAN than in the RPA with G₀W₀'s edge, and 0.40 higher in HSE06 (19 and 14% of G₀W₀'s gap). DD-PBE0's and HISS's differed from the RPA's by 2 and 5% of it (root mean squares), though their gaps are 17% wider. Those tests were made before starts that rearrange the film were added at −1. With about twice the starts, that form's energy then stayed within 0.05 eV at 11 of 16 sites, fell at two, by up to 0.7 eV (about half of r²SCAN's gap), and rose at three, by up to 0.5. In cells eight times as large, 20 forms with two electrons trapped beside one H were relaxed again too. Five of the nine whose filled level lay over r²SCAN's conduction edge or within 0.3 eV of it gave them to the band, but none of 11 deeper ones. With their electrons kept, their levels moved by 0.05 eV (root mean square; 3% of r²SCAN's gap). ", "lab_check": "We found no measured thermodynamic level or formation energy of this defect in an amorphous film, so those and their trends with composition are unchecked. In crystalline ZnO, r²SCAN makes H on an O site a shallow donor, as is observed. Five of hydrogen's harmonic wavenumbers in crystalline ZnO and In₂O₃ were 5.3% from measured ones in r²SCAN (root mean square, with the stretches' anharmonicity taken out), which just misses our bar of 5%. This defect's two were 8% low and 5% high. HSE06's gap of amorphous InGaZnO₄ is 21% under measured ones, and DD-PBE0's and HISS's are 8 to 9% over.", "cell": {"atoms": "Ga12 Zn60 O78", "side_Å": 12.24, "film's_density_g/cm³": 5.27}, "site": "cell 6, site 91 (GaZn2), an O that was chosen at random, apart from its cell's others", "that_O_in_the_perfect_film": {"its_metals_(and_how_many_O_each_has)": "Zn at 1.88 Å (4 O), Zn at 1.90 Å (4 O), Ga at 1.98 Å (5 O)", "Bader_charge_e": -1.3, "electron's_potential_energy_over_the_mean_at_O_eV": 0.52, "atoms_within_3.5_Å_xyz": "O 0.00 0.00 0.00; Zn 1.13 -0.34 -1.47; Zn -1.82 -0.47 -0.26; Ga 1.28 -0.63 1.38; O 2.58 -0.72 0.05; Zn -0.87 1.45 2.09; Zn -0.06 -2.76 -0.33; O 1.00 0.86 2.48; O 0.40 -2.26 1.62; O -2.18 -0.08 1.83; O 1.27 -2.33 -1.69; O -2.02 -2.41 -0.28; Zn -1.21 -1.69 2.55; O -0.23 3.06 1.25; O -2.59 -0.16 -2.16; O 1.67 0.64 -2.96"}, "cell's_gap_eV": {"r²SCAN": 1.38, "HSE06": 2.57, "DD-PBE0": 3.63, "HISS": 3.46, "HSE06, relaxed": 2.59}, "calculated_static_permittivity_in_the_correction": 11.1, "charges": [{"charge": "+1", "starting_structures": "28", "hydrogen_is": "H on metal", "hydrogen": [{"nearest_O_Å": 2.859, "its_metals": "Zn at 1.63 Å (3 O), Zn at 1.68 Å (3 O)", "Bader_charge_e": -0.4}], "from_the_chosen_site_Å": 0.84, "film's_change": {"furthest_move": "Ga by 0.48 Å"}, "atoms_within_3.5_Å_xyz": "H 0.00 0.00 0.00; Zn 1.26 -0.72 -0.74; Zn -1.43 -0.85 0.24; O -2.34 -0.51 -1.56; O -1.75 -0.45 2.22; O 1.93 0.24 -2.24; O 2.70 -1.01 0.70; Zn -0.57 1.07 2.82; Zn 0.65 1.68 -2.55; O 0.13 2.58 1.85; Zn 0.25 -3.21 0.29; O 1.54 -2.65 -1.04; O -1.66 -2.76 0.33; Zn -2.64 1.51 -1.12; Ga 1.90 -1.21 2.34; O -1.14 2.41 -2.05; O 1.30 0.37 3.09; O -2.74 1.77 0.85; O 0.71 -2.60 2.22", "H's_wavenumbers_cm⁻¹": [1622, 1044, 515], "formation_energy_eV": {"r²SCAN": 2.19, "HSE06": 2.31, "DD-PBE0": 2.78, "HISS": 2.83, "HSE06, relaxed": 2.32}, "of_which_the_images'_correction_in_r²SCAN_eV": 0.14, "to_add_for_a_free_energy_eV": {"for its O, against 0.2 bar of O₂": {"100 °C": -0.39}, "for its H, against 0.05 bar of H₂": {"100 °C": 0.31}, "note": "Those two gases can't be in equilibrium together. In H₂, water sets a far lower potential for O, which wasn't calculated."}}, {"charge": "0", "starting_structures": "10, of which 6 gave electrons to the conduction band", "hydrogen_is": "H on metal", "hydrogen": [{"nearest_O_Å": 2.573, "its_metals": "Zn at 1.67 Å (3 O), Zn at 1.82 Å (4 O), Zn at 2.16 Å (3 O)", "Bader_charge_e": -0.43}], "trapped_electrons": {"of_the_highest_filled_level": "Zn with 3 O has 20% (and gains 0.31 e), Zn with 3 O has 19% (and gains 0.32 e)", "closest_of_those_metals": "Zn–Zn at 2.65 Å, against 3.19 in the perfect film"}, "from_the_chosen_site_Å": 2.05, "film's_change": {"furthest_move": "Zn by 0.98 Å", "move_over_0.5_Å": "2 Zn", "bonds_broken": "1 Zn–O", "bonds_made": "1 Zn–O"}, "trapped_electrons'_Kohn–Sham_level_eV": {"r²SCAN": -0.26, "HSE06": -0.92, "DD-PBE0": -1.88, "HISS": -1.52, "HSE06, relaxed": -0.88}, "formation_energy_eV": {"r²SCAN": 3.92, "HSE06": 3.87, "DD-PBE0": 3.94, "HISS": 4.26, "HSE06, relaxed": 3.86}}, {"charge": "−1", "starting_structures": "113, of which 67 gave electrons to the conduction band, 2 trapped their charge elsewhere in the film and 3 went to another place or bonding", "hydrogen_is": "H on metal", "hydrogen": [{"nearest_O_Å": 2.848, "its_metals": "Zn at 1.62 Å (3 O), Zn at 1.77 Å (2 O)", "Bader_charge_e": -0.42}], "trapped_electrons": {"of_the_highest_filled_level": "Zn with 3 O has 14% (and gains 0.43 e), Zn with 2 O has 13% (and gains 0.55 e), Zn with 3 O has 12% (and gains 0.32 e)", "closest_of_those_metals": "Zn–Zn at 2.41 Å, against 2.93 in the perfect film"}, "from_the_chosen_site_Å": 0.78, "film's_change": {"furthest_move": "O by 1.98 Å", "move_over_0.5_Å": "3 O and 1 Zn", "bonds_broken": "3 Zn–O", "bonds_made": "1 Ga–O and 2 Zn–O"}, "atoms_within_3.5_Å_xyz": "H 0.00 0.00 0.00; Zn -1.32 -0.91 0.25; Zn 1.10 -0.99 -0.97; O 2.62 -0.94 0.60; O -2.36 -0.39 -1.58; O 1.82 0.25 -2.23; O -1.77 -0.37 2.28; Zn -0.60 1.15 2.79; Zn 0.59 1.74 -2.49; Ga 1.84 -1.12 2.25; O 0.08 2.66 1.83; Zn -2.67 1.55 -1.06; O 0.65 -2.50 2.07; O 1.26 0.45 3.05; Zn 0.94 -3.20 -0.03; O -2.30 -2.51 0.25; O -1.19 2.48 -2.02; O -2.80 1.86 0.90", "H's_wavenumbers_cm⁻¹": [1490, 1061, 600], "trapped_electrons'_Kohn–Sham_level_eV": {"r²SCAN": -0.66, "HSE06": -1.45, "DD-PBE0": -2.41, "HISS": -2.05, "HSE06, relaxed": -1.4}, "formation_energy_eV": {"r²SCAN": 4.02, "HSE06": 3.73, "DD-PBE0": 3.37, "HISS": 3.83, "HSE06, relaxed": 3.71}, "of_which_the_images'_correction_in_r²SCAN_eV": 0.07, "to_add_for_a_free_energy_eV": {"for its O, against 0.2 bar of O₂": {"100 °C": -0.39}, "for its H, against 0.05 bar of H₂": {"100 °C": 0.31}, "note": "Those two gases can't be in equilibrium together. In H₂, water sets a far lower potential for O, which wasn't calculated."}}], "level_(+1/−1)_from_the_conduction_edge_eV": {"r²SCAN": 0.92, "HSE06": 0.71, "DD-PBE0": 0.29, "HISS": 0.5, "HSE06, relaxed": 0.7}, "stable_charge_at_the_conduction_edge,_before_any_hop": {"r²SCAN": "+1", "HSE06": "+1", "DD-PBE0": "+1", "HISS": "+1", "HSE06, relaxed": "+1"}, "those_methods_agree_on_it": true, "formation_energy_of_this_site's_vacancy_with_no_H,_before_any_settling_elsewhere,_by_charge_eV": {"+2": {"r²SCAN": 3.04, "HSE06": 3.42, "DD-PBE0": 4.35, "HISS": 4.37, "HSE06, relaxed": 3.44}, "0": {"r²SCAN": 2.86, "HSE06": 2.72, "DD-PBE0": 2.8, "HISS": 3.1, "HSE06, relaxed": 2.71}}, "energy_of_filling_it_from_H₂,_for_each_H,_with_electrons_at_the_conduction_edge_eV": {"from charge 0 to +1": {"r²SCAN": -0.67, "HSE06": -0.41, "DD-PBE0": -0.02, "HISS": -0.27, "HSE06, relaxed": -0.39}, "from charge +2 to +1": {"r²SCAN": -0.85, "HSE06": -1.11, "DD-PBE0": -1.57, "HISS": -1.53, "HSE06, relaxed": -1.12}}, "repeats": [{"method": "Exact exchange with RPA correlation in our DFT code, on r²SCAN's orbitals, with a screening cutoff of 200 eV and at the same k-point and structures. The program warns of so coarse a mesh, but in one InGaZnO₄ cell a 2×2×2 one moved a level and two barriers by under 0.01 eV (about 1% of a barrier). The gap and the edge are G₀W₀'s, on r²SCAN, with a 2×2×2 mesh and a screening cutoff of 100 eV, and the images' correction is r²SCAN's.", "cell's_gap_eV": 3.06, "level_(+1/−1)_from_the_conduction_edge_eV": 0.4}], "notes": ["At charge 0, in r²SCAN, the highest filled level lies over the conduction edge or within 0.6 eV of it, so in a larger cell the band may take its electrons."], "note_on_the_runs": "A run of rough relaxations has up to four, with the time of all and the steps of the longest.", "run_times": ["rough r²SCAN relaxations of a search, in our DFT code, 82 runs (150 atoms): 54 to 2,331 s each on 4 vCPUs (AMD EPYC, AMD EPYC 9755, Intel Xeon).", "relaxations with a learned potential, and not DFT, 2 runs (150 atoms): 5 s each on one shared H100.", "r²SCAN relaxation and single point, in our DFT code, 5 runs (150 atoms): 179 to 641 s each on 8 vCPUs (AMD EPYC, AMD EPYC 9755, Intel Xeon).", "single points in HSE06, DD-PBE0, HISS, with the search for lower states, in our DFT code, 5 runs (150 atoms): 40 to 111 s each on one H100.", "HSE06 relaxation and single point, in our DFT code, 5 runs (150 atoms): 18 to 47 s each on one H100.", "r²SCAN force constants by finite differences, in our DFT code, 3 runs (150 atoms): 116 to 229 s each on 8 vCPUs (AMD EPYC, AMD EPYC 9755, Intel Xeon).", "the molecule O₂ in each method, in our DFT code (2 atoms): 270 s on 8 vCPUs (AMD EPYC).", "the molecule H₂ in each method, in our DFT code (2 atoms): 46 s on one H200.", "single point with r²SCAN, then GW, in our DFT code (150 atoms): 33 s on one H100.", "single point with r²SCAN, then the RPA, in our DFT code, 2 runs (150 atoms): 65 to 69 s each on one H100.", "single points in r²SCAN, HSE06, DD-PBE0, HISS, with the search for lower states, in our DFT code (150 atoms): 99 s on one H100.", "single points in HSE06, with the search for lower states, in our DFT code (150 atoms): 33 s on one H100."]}